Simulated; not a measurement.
{"formula": "CaAgZn", "space_group": "Imm2", "property": "orbital make-up of the electronic states", "method": {"name": "r²SCAN, with Löwdin's projections of the states", "program": "our DFT code", "known_error": "In our tests on 61 crystals, our DFT code and VASP agreed within 0.05 eV on a centre and 1 point on a share nine times in ten, but another choice of orbitals often changes a share by 10 to 60% of itself, and typically moves a centre by 0.1 eV, or by 0.3 for an early metal's d and 0.7 for a metal's p."}, "notes": ["Our DFT code projects the states on free atoms' orbitals, made orthogonal by Löwdin's method, and our own script averages over energy, so counts and shares are approximate.", "A shell's centre is the mean energy of the middle 80% of its filled states, over all its element's atoms, and its marks are the means around their 10% and 90% points. Its count includes its share of the bonds, so a formally empty shell has one too.", "In our tests against measurement (in arXiv:1505.05245 and arXiv:2007.11150), r²SCAN put the d states of Zn and Cd 1.6 to 3.2 eV too high.", "Energies are from the Fermi level, and states are counted down to −12 eV, or −17 for Zn 3d. A shell may have gaps between its marks, so its centre is a mean and needn't be a level. Weight in a distant band can pull a mark far out, and the centre too.", "Densities of states are of both spins, and are converged to about 5%, except beside narrow peaks and in dips. Those at the Fermi level are averaged over about 0.1 eV, so beside a steep edge they take in its tail.", "The empty d shell of Ca is projected on for the shares, and not for the counts.", "The d shell of Ca is wide enough to take in part of the neighbours' states, so its weight at the Fermi level can be too high."], "caution": "Some of these results are doubtful; see the notes after them.", "structure": {"cell": {"a": 4.591, "b": 7.449, "c": 7.671}, "sites": [["Ca", "2a", 0, 0, 0], ["Ca", "2b", 0, 0.5, 0.1009], ["Ag", "4d", 0, 0.1976, 0.3895], ["Zn", "4d", 0, 0.3187, 0.7163]], "relaxed_in": "r²SCAN", "starting_structure": "a calculated one from the Open Quantum Materials Database"}, "values": {"filled_shells": {"Ag 4d": {"electrons_per_atom": 9.9, "centre_eV": -5.13, "lower_mark_eV": -5.8, "upper_mark_eV": -4.5}, "Zn 3d": {"electrons_per_atom": 10.0, "centre_eV": -7.42, "lower_mark_eV": -7.6, "upper_mark_eV": -7.1}}, "states_at_the_fermi_level_per_eV_per_atom": 0.55, "mean_states_per_eV_per_atom_in_ranges_from_the_fermi_level": {"−1.5 to 0 eV": 0.37, "−0.3 to 0 eV": 0.5, "0 to 0.3 eV": 0.58, "0 to 1.5 eV": 0.51}, "shares_at_the_fermi_level_percent": {"Ca 3d": 35, "Ag 4d": 2, "the rest": 63}, "states_at_the_fermi_level_per_eV_per_atom_of_its_element": {"Ca 3d": 0.57, "Ag 4d": 0.034, "Zn 3d": 0.005}}, "ground_state": {"method": "r²SCAN", "program": "our DFT code", "energy_above_hull_meV_per_atom": 0, "magnetic_order": "none"}, "notes_on_the_results": {"notes": ["Within 1.5 eV of the Fermi level the density of states, per eV and atom and averaged over about 0.1 eV, is highest (0.59) at +0.25 eV. Within 1.5 eV of the Fermi level it is lowest (0.25) at −1.20 eV.", "The rest of the states lies in shells that aren't named, such as most elements' outer s, or in no orbital, as between the atoms. At the Fermi level it is so large that the named shells are a poor description. Most metals' empty p shells aren't projected on, so their neighbours' counts and shares take in part of that weight."]}, "run_times": {"this_property": ["Our DFT code, r²SCAN single point with density of states, 2 runs (6 atoms, 9×9×9 k-mesh, 17×17×17 k-mesh for the density of states): 44 to 45 s each on 16 vCPUs (AMD EPYC).", "Of these, the runs added for the analysis of the shells (methods run: r²SCAN) used 12 vCPU-minutes.", "Of these, the runs added for the analysis of the Fermi level (methods run: r²SCAN) used 12 vCPU-minutes.", "A calculation may also rest on runs that weren't added for it."]}}